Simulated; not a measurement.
{"formula": "Y8NiSe3S4", "space_group": "R-3m", "property": "plasma frequency and Fermi velocity", "method": {"name": "r²SCAN", "program": "The DFT code and BoltzTraP2 26.3.1", "known_error": "In our tests on 28 metals, its plasma frequencies missed the measured ones by 13% in the median and were mostly too high, most of all in the magnets Fe and FeSn, at 1.7 and 2.6 times the measured."}, "notes": ["BoltzTraP2 interpolated the bands from 1156 irreducible k-points. The sums over the Fermi surface are at 300 K, without spin–orbit coupling. The plasma frequency is Drude's, unscreened. All electrons are taken to have one mean free path λ, which isn't calculated. Correlations that make electrons heavier are left out."], "structure": {"cell": {"a": 8.005, "c": 19.473}, "sites": [["Y", "6c", 0, 0, 0.2442], ["Y", "18h", 0.1562, 0.8438, 0.0823], ["Ni", "3a", 0, 0, 0], ["Se", "9e", 0.5, 0, 0], ["S", "3b", 0, 0, 0.5], ["S", "9d", 0.5, 0, 0.5]], "relaxed_in": "r²SCAN", "starting_structure": "a calculated one from the Alexandria database"}, "values": {"plasma_frequency_eV": 2.66, "rms_fermi_velocity_1e5_m_per_s": 4.35, "resistivity_times_mean_free_path_1e-16_ohm_m2": 35.2, "lowest_plasma_frequency_eV": 2.48, "highest_plasma_frequency_eV": 2.74, "resistivity_times_mean_free_path_along_best_axis_1e-16_ohm_m2": 32.8, "resistivity_times_mean_free_path_along_worst_axis_1e-16_ohm_m2": 41.1}, "ground_state": {"method": "r²SCAN", "program": "dft", "energy_above_hull_meV_per_atom": 23, "magnetic_order": "none"}, "notes_on_the_results": {"notes": ["The plasma frequency is 2.74 eV in the ab plane and 2.48 along c, with a root mean square of 2.66. On their own k-mesh, these sums have 0.32 states per eV and atom at the Fermi level.", "The resistivity times λ is 32.8 × 10⁻¹⁶ Ω m² in the ab plane and 41.1 along c, with a harmonic mean of 35.2."]}, "run_times": {"this_property": ["r²SCAN single point with band energies, 9 runs (16 atoms, 5×5×5 k-mesh): from 12 s (bands at 32 k-points) to 69 s (bands at 1,156 k-points) on 16 vCPUs (AMD EPYC), summing to 4.6 min.", "BoltzTraP2, band interpolation and Boltzmann transport, 5 runs (16 atoms, 7 bands): from 4 s (32 irreducible k-points) to 10 s (1,156 irreducible k-points) on 4 vCPUs (AMD EPYC), summing to 27 s.", "Together these used 75 vCPU-minutes."]}}